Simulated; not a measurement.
{"formula": "Y3Mg3PdPtCu", "space_group": "P-6", "property": "Bader charges", "method": {"name": "r²SCAN, with Bader's analysis of the density", "program": "our DFT code", "known_error": "In our tests on over 100 crystals, our DFT code's and VASP's mean charges of an element differed by 0.01 e in the median, and by about 0.3 e at most, in perchlorates, where our DFT code's match a calculation with all the electrons."}, "notes": ["A Bader charge is not an oxidation state: in a salt it's usually smaller, and in an alloy it also counts how the atoms share the space.", "Our own script averages the atoms' charges, and gives any maximum of the density on a bond between two like atoms of a non-metal or metalloid to those atoms.", "Electrons between the atoms, as in an electride, count as an atom's unless the density has a maximum there.", "The values leave out spin–orbit coupling."], "structure": {"cell": {"a": 7.487, "c": 3.956}, "sites": [["Y", "3j", 0.0846, 0.3389, 0], ["Mg", "3k", 0.4246, 0.3338, 0.5], ["Pd", "1b", 0, 0, 0.5], ["Pt", "1d", "1/3", "2/3", 0.5], ["Cu", "1e", "2/3", "1/3", 0]], "relaxed_in": "r²SCAN", "starting_structure": "a calculated one from the Open Quantum Materials Database"}, "values": {"mean_charges_e": {"Y": 1.58, "Mg": 1.31, "Pd": -2.6, "Pt": -3.04, "Cu": -3.04}, "mean_basin_volumes_Å3": {"Y": 17.1, "Mg": 8.4, "Pd": 37.2, "Pt": 39.2, "Cu": 39.2}}, "ground_state": {"method": "r²SCAN", "program": "our DFT code", "energy_above_hull_meV_per_atom": 0, "magnetic_order": "none"}, "run_times": {"this_property": ["Our DFT code, r²SCAN single point with Bader charges (9 atoms, 588 k-points): 39 s on 4 vCPUs (AMD EPYC)."]}}